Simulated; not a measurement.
{"formula": "MoRu6Al5", "space_group": "Immm", "property": "plasma frequency and Fermi velocity", "method": {"name": "r²SCAN", "program": "The DFT code and BoltzTraP2 26.3.1", "known_error": "In our tests on 28 metals, its plasma frequencies missed the measured ones by 13% in the median and were mostly too high, most of all in the magnets Fe and FeSn, at 1.7 and 2.6 times the measured."}, "notes": ["BoltzTraP2 interpolated the bands from 560 irreducible k-points. The sums over the Fermi surface are at 300 K, without spin–orbit coupling. The plasma frequency is Drude's, unscreened. All electrons are taken to have one mean free path λ, which isn't calculated. Correlations that make electrons heavier are left out."], "structure": {"cell": {"a": 4.251, "b": 6.004, "c": 12.714}, "sites": [["Mo", "2a", 0, 0, 0], ["Ru", "4h", 0, 0.2471, 0.5], ["Ru", "8l", 0, 0.2511, 0.1667], ["Al", "2d", 0.5, 0, 0.5], ["Al", "4i", 0, 0, 0.3321], ["Al", "4j", 0.5, 0, 0.1656]], "relaxed_in": "r²SCAN", "starting_structure": "a calculated one from the Alexandria database"}, "values": {"plasma_frequency_eV": 3.69, "rms_fermi_velocity_1e5_m_per_s": 4.36, "resistivity_times_mean_free_path_1e-16_ohm_m2": 17.4, "lowest_plasma_frequency_eV": 2.77, "highest_plasma_frequency_eV": 4.18, "resistivity_times_mean_free_path_along_best_axis_1e-16_ohm_m2": 13.8, "resistivity_times_mean_free_path_along_worst_axis_1e-16_ohm_m2": 27.3}, "ground_state": {"method": "r²SCAN", "program": "dft", "energy_above_hull_meV_per_atom": 0, "magnetic_order": "none"}, "notes_on_the_results": {"notes": ["The plasma frequency is 4.18 eV along a, 3.95 along b and 2.77 along c, with a root mean square of 3.69. On their own k-mesh, these sums have 0.37 states per eV and atom at the Fermi level.", "The resistivity times λ is 13.8 × 10⁻¹⁶ Ω m² along a, 15.8 along b and 27.3 along c, with a harmonic mean of 17.4."]}, "run_times": {"this_property": ["r²SCAN single point with band energies, 5 runs (12 atoms, 243 k-points): from 10 s (bands at 93 k-points) to 23 s (bands at 560 k-points) on 16 vCPUs (AMD EPYC), summing to 75 s.", "BoltzTraP2, band interpolation and Boltzmann transport, 3 runs (12 atoms, 7 bands): from 6 s (93 irreducible k-points) to 9 s (560 irreducible k-points) on 4 vCPUs (AMD EPYC), summing to 21 s.", "Together these used 21 vCPU-minutes."]}}